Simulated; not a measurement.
{"formula": "Ba2AgN", "space_group": "Cmcm", "property": "orbital make-up of the electronic states", "method": {"name": "r²SCAN+rVV10, with Löwdin's projections of the states", "program": "our DFT code", "known_error": "In our tests on 61 crystals, our DFT code and VASP agreed within 0.05 eV on a centre and 1 point on a share nine times in ten, but another choice of orbitals often changes a share by 10 to 60% of itself, and typically moves a centre by 0.1 eV, or by 0.3 for an early metal's d and 0.7 for a metal's p."}, "notes": ["Our DFT code projects the states on free atoms' orbitals, made orthogonal by Löwdin's method, and our own script averages over energy, so counts and shares are approximate.", "A shell's centre is the mean energy of the middle 80% of its filled states, over all its element's atoms, and its marks are the means around their 10% and 90% points. Its count includes its share of the bonds, so a formally empty shell has one too.", "What a shell has below the lowest energy that is counted, as in the 2s bands of N, O and F, is left out, so its count can be short.", "Energies are from the Fermi level, and states are counted down to −12 eV, or −17 for Ba 5p. A shell may have gaps between its marks, so its centre is a mean and needn't be a level. Weight in a distant band can pull a mark far out, and the centre too.", "Densities of states are of both spins, and are converged to about 5%, except beside narrow peaks and in dips. Those at the Fermi level are averaged over about 0.1 eV, so beside a steep edge they take in its tail.", "The empty d shell of Ba is projected on for the shares, and not for the counts.", "The d shell of Ba is wide enough to take in part of the neighbours' states, so its weight at the Fermi level can be too high.", "These states are calculated without spin–orbit coupling, which would split Ba 5p."], "caution": "Some of these results are doubtful; see the notes after them.", "structure": {"cell": {"a": 3.851, "b": 20.323, "c": 5.631}, "sites": [["Ba", "4c", 0, 0.1026, 0.25], ["Ba", "4c", 0, 0.2874, 0.25], ["Ag", "4c", 0, 0.4645, 0.25], ["N", "4c", 0, 0.6941, 0.25]], "relaxed_in": "r²SCAN+rVV10", "starting_structure": "a calculated one from the Open Quantum Materials Database"}, "values": {"filled_shells": {"Ba 5p": {"electrons_per_atom": 5.9, "centre_eV": -13.21, "lower_mark_eV": -14.3, "upper_mark_eV": -12.0}, "Ag 4d": {"electrons_per_atom": 9.9, "centre_eV": -4.68, "lower_mark_eV": -5.1, "upper_mark_eV": -4.3}, "N 2p": {"electrons_per_atom": 4.7, "centre_eV": -1.31, "lower_mark_eV": -1.9, "upper_mark_eV": -0.8}}, "states_at_the_fermi_level_per_eV_per_atom": 0.063, "mean_states_per_eV_per_atom_in_ranges_from_the_fermi_level": {"−1.5 to 0 eV": 0.79, "−0.3 to 0 eV": 0.082, "0 to 0.3 eV": 0.12, "0 to 1.5 eV": 0.48}, "shares_at_the_fermi_level_percent": {"Ba 5d": 40, "N 2p": 15, "Ag 4d": 1, "the rest": 44}, "states_at_the_fermi_level_per_eV_per_atom_of_its_element": {"Ba 5d": 0.051, "Ag 4d": 0.002, "N 2p": 0.038}}, "ground_state": {"method": "r²SCAN+rVV10", "program": "our DFT code", "energy_above_hull_meV_per_atom": 46, "magnetic_order": "none"}, "notes_on_the_results": {"notes": ["Within 1.5 eV of the Fermi level the density of states, per eV and atom and averaged over about 0.1 eV, is highest (1.89) at −1.35 eV. It stays above half of that from −1.63 to −0.88 eV, which reaches beyond those 1.5 eV. Within 1.5 eV of the Fermi level it is lowest (0.045) at −0.05 eV.", "The rest of the states lies in shells that aren't named, such as most elements' outer s, or in no orbital, as between the atoms. At the Fermi level it is so large that the named shells are a poor description. Most metals' empty p shells aren't projected on, so their neighbours' counts and shares take in part of that weight.", "The remaining notes are on the crystal's structure and ground state.", "The ground state's bands, in r²SCAN+rVV10, touch or overlap only slightly, and that functional can close a real gap."]}, "run_times": {"this_property": ["Our DFT code, r²SCAN+rVV10 single point with density of states, 2 runs (8 atoms, 567 k-points, 3,468-point k-mesh for the density of states): 48 to 49 s each on 16 vCPUs (AMD EPYC).", "Of these, the runs added for the analysis of the shells (methods run: r²SCAN+rVV10) used 13 vCPU-minutes.", "Of these, the runs added for the analysis of the Fermi level (methods run: r²SCAN+rVV10) used 13 vCPU-minutes.", "A calculation may also rest on runs that weren't added for it."]}}